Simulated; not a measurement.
{"formula": "V4Mn2Al3C3", "space_group": "C2/c", "property": "relaxed structure and formation energy", "method": {"name": "r²SCAN", "program": "dft", "known_error": "On magnetic metals in our tests, it missed measured formation enthalpies by 0.08 eV per atom and volumes by 2% on average. Its competing phases and elements may have used any of our builds. Put on one zero, their energies agreed within 0.13 meV per atom in nine of ten, but about one magnetic run in fifty ended in another state."}, "notes": ["A learned potential took the relaxation's first steps, and DFT finished it. No distortion of lower symmetry was looked for, except any that an order of spins or orbitals brings, so the crystal may be unstable against one.", "The hull is built from a list of measured and predicted phases of these elements, in the same method. Most of those were relaxed by a learned potential and then loosely by DFT, which in a few left the potential's cell as it was.", "In our tests the cohesive energies of 22 transition metals missed by 0.4 eV per atom on average, and a compound carries its elements' errors in proportion.", "The states at the Fermi level are averaged over about 0.1 eV.", "A label such as V1 counts that element's sites, in the structure's order.", "Our list of phases has no other structure of this formula, so none was compared.", "r²SCAN can give a metal moments that are too large, or that the real one lacks, and can choose the wrong order."], "structure": {"cell": {"a": 8.66, "b": 4.983, "c": 13.372, "beta": 102.61}, "sites": [["V", "8f", 0.1117, 0.0862, 0.0847], ["V", "8f", 0.2227, 0.0825, 0.4153], ["Mn", "8f", 0.052, 0.4176, 0.9104], ["Al", "4e", 0, 0.9181, 0.25], ["Al", "8f", 0.1664, 0.4182, 0.2502], ["C", "4c", 0.25, 0.25, 0], ["C", "8f", 0.0839, 0.2485, 0.5]], "relaxed_in": "r²SCAN", "before_relaxation": {"source": "a calculated one from the Open Quantum Materials Database", "space_group": "C2/c", "cell": {"a": 8.677, "b": 4.993, "c": 13.134, "beta": 102.72}, "sites": [["V", "8f", 0.1121, 0.0851, 0.086], ["V", "8f", 0.2221, 0.0823, 0.414], ["Mn", "8f", 0.0539, 0.4171, 0.914], ["Al", "4e", 0, 0.9045, 0.25], ["Al", "8f", 0.1601, 0.4233, 0.25], ["C", "4c", 0.25, 0.25, 0], ["C", "8f", 0.0827, 0.252, 0.5]]}}, "values": {"formation_energy_eV_per_atom": -0.447, "energy_above_hull_meV_per_atom": 74, "cohesive_energy_eV_per_atom": 5.34, "band_gap_eV": 0.0, "states_at_fermi_level_per_eV_per_atom": 0.33, "unenhanced_sommerfeld_coefficient_mJ_per_K2_per_mol_of_atoms": 0.78, "density_g_per_cm3": 5.08, "volume_Å3_per_atom": 11.73, "magnetic_order": "ferromagnetic", "kind_of_order_is_decided_in_this_method": true, "net_moment_μB_per_formula_unit": 5.07, "dimensions_of_bonding": 3, "is_polar": false, "nearest_neighbours_Å": {"V–C": 1.99, "Mn–C": 2.03, "Mn–Al": 2.66}, "neighbours": {"V1 and V2": "3 C at 1.99 to 2.00 Å, 3 Al at 2.72 to 2.73 Å, 5 V at 2.77 to 2.90 Å and 4 Mn at 2.81 to 2.90 Å", "Mn": "3 C (1 at 2.03 and 2 at 2.04 Å), 3 Al (1 at 2.66 and 2 at 2.68 Å), 8 V at 2.81 to 2.90 Å and 1 Mn at 2.86 Å", "Al1 and Al2": "2 Mn at 2.66 to 2.68 Å, 4 V at 2.72 to 2.73 Å and 6 Al at 2.88 to 2.89 Å [anticuboctahedron]", "C1 and C2": "4 V at 1.99 to 2.00 Å and 2 Mn at 2.03 to 2.04 Å [CV₄Mn₂ octahedron]"}, "lowest_mixture_of_other_formulas": [{"formula": "V12Al3C8", "space_group": "P6_3/mcm", "share_of_atoms": 0.489, "formation_energy_eV_per_atom": -0.636, "structure_is_from": "the Materials Project"}, {"formula": "MnAl", "space_group": "P4/mmm", "share_of_atoms": 0.333, "formation_energy_eV_per_atom": -0.324, "structure_is_from": "the Materials Project"}, {"formula": "V6C5", "space_group": "P3_112", "share_of_atoms": 0.144, "formation_energy_eV_per_atom": -0.662, "structure_is_from": "the Materials Project"}, {"formula": "Al4C3", "space_group": "R-3m", "share_of_atoms": 0.034, "formation_energy_eV_per_atom": -0.22, "structure_is_from": "the Materials Project"}], "energy_above_that_mixture_meV_per_atom": 74}, "notes_on_the_results": {"notes": ["Through its 3 C, each V shares edges with 2 V and 1 Mn, and corners with 5 V (V–C–V 92 to 180°) and 4 Mn. Through its 3 C, Mn shares edges with 2 V and 1 Mn, and corners with 8 V and 1 Mn (Mn–C–Mn 180°). That count leaves out Al.", "The formation energy is relative to bcc V, antiferromagnetic δ-Mn (lower in r²SCAN than its usual form), fcc Al and graphite."]}, "run_times": {"relaxation_and_ground_state": ["The learned potential PET-OMat, first guess at the structure, which DFT may not use (24 atoms): 10 s on 4 vCPUs (AMD EPYC).", "r²SCAN single point (24 atoms, 36 k-points, spin-polarised): 44 s on 4 vCPUs (Intel Xeon).", "r²SCAN single point, 20 runs: from 12 s (24 atoms, 192 k-points, light settings) to 58 s (48 atoms, 96 k-points, spin-polarised, light settings) on 16 vCPUs, summing to 9.2 min.", "r²SCAN relaxation, 3 runs (spin-polarised, 6 steps): from 28 s (24 atoms, 160 k-points) to 65 s (48 atoms, 80 k-points) on 16 vCPUs (AMD EPYC), summing to 2.3 min.", "r²SCAN single point with band energies (24 atoms, 300 k-points, bands at 233 k-points, spin-polarised): 67 s on 16 vCPUs (AMD EPYC).", "Together these used 3.4 vCPU-hours."]}}